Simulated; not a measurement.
{"formula": "Ni15In4Si", "space_group": "P4/mmm", "property": "electric field gradients and quadrupole couplings", "method": {"name": "r²SCAN", "program": "our DFT code", "known_error": "In our tests on 74 crystals, none a known magnet or with a U, 83 quadrupole couplings lay typically 10% from the measured ones, but small ones can be far off, and in four salts with nearly degenerate d orbitals Fe's Mössbauer splittings were mostly 1.6 to 3 times too large."}, "notes": ["The gradients are for atoms at rest. Vzz is the tensor's principal value of largest size. A coupling is the size of eQVzz/h, for the isotope's tabulated quadrupole moment Q (Stone, IAEA, INDC(NDS)-0833, 2021). A site's number counts its element's sites in the structure's order.", "Spin–orbit coupling is left out, which can move the gradients at and beside In. In our tests it moved some heavy elements' by next to nothing, and Bi's in Bi₂Se₃ by over half.", "The gradients are those of the magnetic state, whose order, uneven filling of the orbitals or slight distortion can give a site a gradient or an asymmetry that the structure's symmetry forbids. Where it makes a site's atoms differ, the largest is given. An NQR line leaves out the hyperfine field of that order, which would split it."], "caution": "Some of these results are doubtful; see the notes after them.", "values": {"sites": {"Ni1": {"Vzz_1e21_V_per_m2": -3.46, "asymmetry": 0.0, "isotope": "61Ni", "quadrupole_coupling_size_MHz": 13.6, "highest_NQR_line_MHz": 6.79}, "Ni2": {"Vzz_1e21_V_per_m2": -0.52, "asymmetry": 0.5, "isotope": "61Ni", "quadrupole_coupling_size_MHz": 2.06, "highest_NQR_line_MHz": 1.07}, "Ni3": {"Vzz_1e21_V_per_m2": -1.42, "asymmetry": 0.0, "isotope": "61Ni", "quadrupole_coupling_size_MHz": 5.58, "highest_NQR_line_MHz": 2.79}, "Ni4": {"Vzz_1e21_V_per_m2": -0.67, "asymmetry": 0.0, "isotope": "61Ni", "quadrupole_coupling_size_MHz": 2.64, "highest_NQR_line_MHz": 1.32}, "Ni5": {"Vzz_1e21_V_per_m2": -3.23, "asymmetry": 0.13, "isotope": "61Ni", "quadrupole_coupling_size_MHz": 12.7, "highest_NQR_line_MHz": 6.35}, "Ni6": {"Vzz_1e21_V_per_m2": -0.68, "asymmetry": 0.89, "isotope": "61Ni", "quadrupole_coupling_size_MHz": 2.65, "highest_NQR_line_MHz": 1.49}, "In1": {"Vzz_1e21_V_per_m2": 1.6, "asymmetry": 0.0, "Vzz_axis": "along c", "isotope": "115In", "quadrupole_coupling_size_MHz": 29.9, "highest_NQR_line_MHz": 4.98}, "In2": {"Vzz_1e21_V_per_m2": -0.35, "asymmetry": 0.0, "Vzz_axis": "along c", "isotope": "115In", "quadrupole_coupling_size_MHz": 6.59, "highest_NQR_line_MHz": 1.1}, "Si": {"Vzz_1e21_V_per_m2": -0.22, "asymmetry": 0.0}}}, "structure": {"cell": {"a": 3.666, "c": 18.147}, "sites": [["Ni", "1a", 0, 0, 0], ["Ni", "2e", 0, 0.5, 0.5], ["Ni", "2g", 0, 0, 0.1904], ["Ni", "2g", 0, 0, 0.3969], ["Ni", "4i", 0, 0.5, 0.0858], ["Ni", "4i", 0, 0.5, 0.2942], ["In", "2h", 0.5, 0.5, 0.1912], ["In", "2h", 0.5, 0.5, 0.3969], ["Si", "1c", 0.5, 0.5, 0]], "relaxed_in": "r²SCAN", "starting_structure": "a guess, made by putting other elements into a known structure and scaling its cell"}, "ground_state": {"method": "r²SCAN", "program": "our DFT code", "energy_above_hull_meV_per_atom": 62, "magnetic_order": "ferromagnetic", "kind_of_order_is_decided_in_this_method": false}, "notes_on_the_results": {"notes": ["At In2, a coarser mesh of k-points changes the gradient by 23%.", "By Löwdin's projections, In1's p orbital along the axis of Vzz holds 0.85 electrons, and the two across it 0.86 each on average; In2's p orbital along the axis of Vzz holds 0.87 electrons, and the two across it 0.85 each on average. These counts move charge from anions to cations, so they compare only between sites with like neighbours, and to about 0.03 electron. In our tests an imbalance of under 0.2 electron followed the gradient poorly.", "The gradient at Ni1, Ni2, Ni3, Ni4, Ni5 and Ni6 is less sure than the known error says. In our repeats of gradients over 0.3 × 10²¹ V/m² that passed our other checks, our DFT code's and VASP's sizes differed by over a quarter at 17 of 48 sites of Ni and 12 of 44 of Ir, against 4% of all others.", "At Ni1, Ni2, Ni3, Ni4, Ni5, Ni6 and Si, a coarser mesh of k-points may change the gradient by up to a quarter, or by 0.04 × 10²¹ V/m² where it is small.", "Where the asymmetry is near 1, Vzz's sign and axis say little.", "The remaining notes are on the crystal's structure and ground state.", "The magnetic order is undecided, since the lowest states are too close to rank with confidence. DFT often gives a metal weak moments that the real one lacks, so this one's may not be real."]}, "run_times": {"this_property": ["Our DFT code, r²SCAN single point with electric field gradients, 2 runs (20 atoms, spin-polarised): 2.1 min (392 k-points) and 2.7 min (864 k-points) on 16 vCPUs (Intel Xeon).", "Our DFT code, r²SCAN single point (20 atoms, 900 k-points, spin-polarised): 3.7 min on 16 vCPUs (Intel Xeon).", "Together these used 2.3 vCPU-hours."]}}